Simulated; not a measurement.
{"formula": "Ca5(BO3)3F", "space_group": "Cm", "property": "Seebeck coefficient against doping and temperature", "of": {"carriers": "holes"}, "method": {"name": "Boltzmann equation at a constant relaxation time, on HSE06's bands with spin–orbit coupling, as our own script fitted them to its levels and r²SCAN's", "program": "The DFT code and BoltzTraP2 26.3.1", "known_error": "In our only tests with gaps over 1 eV in r²SCAN, on three oxides and TiCoSb, whose gaps reach 2.2 eV, it fell short of all 14 measured coefficients, typically by a third. Our checks add no k-points between the lines that a note describes, so a value can occasionally be off by several times what they show, above all where many bands cross near an edge, as in a supercell."}, "notes": ["Each mass is that of one parabolic band with as many holes and the same conductivity or Seebeck coefficient.", "The values without an axis are for grains of all orientations side by side. In so low a symmetry the axes are the conductivity's principal ones, which are found anew at each doping and temperature.", "While one sign of carrier conducts, the coefficient depends on how the relaxation time changes with energy, and not on its length. The second set of values has scattering in proportion to the density of states, which in doped crystals missed measurements by more, nearly always falling short, and sometimes had the wrong sign.", "The highest power factor is sought among the dopings of 10¹⁷ to 10²¹ per cm³ that give the coefficient the carriers' own sign, and leave the Fermi level within 0.5 eV of the gap.", "Doping only moves the Fermi level in the static crystal's bands, which is crude at 10²¹ per cm³. Phonon drag and polarons are left out, and whether the crystal can be so doped or so heated isn't calculated.", "The remaining notes are on the crystal's structure and ground state.", "The gap in r²SCAN is typically 20 to 30% too narrow, by our tests."], "structure": {"cell": {"a": 8.122, "b": 16.041, "c": 3.534, "beta": 100.77}, "sites": [["Ca", "2a", 0, 0, 0], ["Ca", "4b", 0.112, 0.3824, 0.2933], ["Ca", "4b", 0.235, 0.1783, 0.6357], ["B", "2a", 0.3542, 0, 0.6758], ["B", "4b", 0.4194, 0.304, 0.0495], ["O", "2a", 0.1822, 0, 0.5869], ["O", "4b", 0.0569, 0.1453, 0.06], ["O", "4b", 0.2639, 0.3272, 0.8476], ["O", "4b", 0.4321, 0.2282, 0.2368], ["O", "4b", 0.4413, 0.0742, 0.7212], ["F", "2a", 0.7952, 0, 0.3928]], "relaxed_in": "r²SCAN", "starting_structure": "a measured one from the Crystallography Open Database"}, "values": {"net_doping_per_cm3": [1e+18, 1e+19, 1e+20, 1e+21], "seebeck_coefficient_microvolt_per_K": {"300 K": [704, 506, 309, 124], "600 K": [762, 564, 365, 166], "900 K": [792, 593, 395, 195]}, "seebeck_coefficient_with_scattering_by_density_of_states_microvolt_per_K": {"300 K": [646, 448, 254, 85], "600 K": [724, 526, 328, 133], "900 K": [763, 564, 366, 168]}, "seebeck_coefficient_by_axis_microvolt_per_K": {"best conducting": {"300 K": [705, 506, 310, 124], "600 K": [761, 562, 364, 164], "900 K": [790, 592, 393, 193]}, "second": {"300 K": [700, 501, 305, 120], "600 K": [761, 562, 364, 166], "900 K": [789, 590, 392, 192]}, "third": {"300 K": [717, 519, 324, 148], "600 K": [786, 587, 389, 192], "900 K": [822, 624, 425, 228]}}, "conductivity_over_relaxation_time_1e18_per_ohm_m_s": {"300 K": [0.0076, 0.076, 0.75, 6.7], "600 K": [0.0053, 0.053, 0.52, 4.6], "900 K": [0.0037, 0.037, 0.36, 3.3]}, "conductivity_over_relaxation_time_by_axis_1e18_per_ohm_m_s": {"best conducting": {"300 K": [0.015, 0.15, 1.5, 13], "600 K": [0.01, 0.1, 1.0, 9.0], "900 K": [0.0071, 0.071, 0.7, 6.3]}, "second": {"300 K": [0.0069, 0.069, 0.68, 5.8], "600 K": [0.0047, 0.047, 0.46, 4.0], "900 K": [0.0032, 0.032, 0.32, 2.8]}, "third": {"300 K": [0.0011, 0.011, 0.11, 1.1], "600 K": [0.00092, 0.0092, 0.092, 0.86], "900 K": [0.00073, 0.0073, 0.072, 0.68]}}, "fermi_level_below_the_valence_band_top_eV": {"300 K": [-0.15, -0.09, -0.03, 0.05], "600 K": [-0.36, -0.24, -0.12, 0.01], "900 K": [-0.59, -0.41, -0.23, -0.04]}, "conductivity_mass_in_electron_masses": {"300 K": [3.7, 3.7, 3.8, 4.2], "600 K": [5.3, 5.3, 5.4, 6.1], "900 K": [7.7, 7.7, 7.7, 8.6]}, "seebeck_mass_in_electron_masses": {"300 K": [5.1, 5.1, 5.1, 4.7], "600 K": [4.0, 4.0, 4.0, 3.5], "900 K": [3.4, 3.4, 3.3, 3.1]}, "highest_power_factor_over_relaxation_time_1e10_W_per_m_K2_s": {"300 K": 11, "600 K": 13, "900 K": 12}, "doping_at_that_power_factor_per_cm3": {"300 K": 6e+20, "600 K": 7e+20, "900 K": 1e+21}, "seebeck_coefficient_at_that_power_factor_microvolt_per_K": {"300 K": 169, "600 K": 193, "900 K": 198}, "gap_of_these_bands_eV": 6.04}, "ground_state": {"method": "r²SCAN", "program": "dft", "energy_above_hull_meV_per_atom": 4, "magnetic_order": "none"}, "notes_on_the_results": {"notes": ["The bands are r²SCAN's, corrected by a fit to HSE06's own levels at 39 k-points. Near the edges the fit misses a point that is left out of it by about 2 meV, on average.", "The bands have a gap of 6.04 eV, against a gap of 4.91 eV in r²SCAN with spin–orbit coupling.", "Within 0.3 eV of their top, the valence bands have maxima at Γ (one valley), at a point near k = (0.33, 1, −0.09) (2 valleys, with one spin, 0.24 eV lower) and at a point near k = (0.5, 0, 0.26) (2 valleys, with one spin, 0.24 eV lower). Here k is in the reciprocal axes of the conventional cell. Valleys with a barrier of under 15 meV between them count as one. Where the coupling parts the spins, a valley that is named for a point may lie beside it. Where two bands cross, the interpolation can make the crossing look like a valley.", "The sums count the calculated bands' states within 1.2 eV of the band edges, with BoltzTraP2's limit on the Fermi function's argument (fd._FD_XMAX) set to 60. For the second set, our script finds the mean squared velocity at each energy in bins of 0.005 meV, on up to eight randomly shifted k-meshes.", "BoltzTraP2 interpolated the bands from 386 k-points that symmetry leaves distinct, and misses further points near the edges by about 1 meV. The crystal's lattice planes lie up to 8.0 Å apart, so each k-point near a band edge was put on a line of 16 across the zone, at right angles to those planes. As a check, the sums were repeated with lines of half as many, and with a Fourier series that is smoother from one line to the next, each time with other random shifts. That changes the given tables of Seebeck coefficients and conductivities by 1% or less, with a coefficient's size taken as at least 86 μV/K and at most 500."]}, "run_times": {"this_property": ["r²SCAN+SOC single point with band energies, 7 runs (18 atoms, 48 k-points): from 22 s (bands at 9 k-points) to 1.7 min (bands at 91 k-points) on 16 vCPUs, summing to 6.5 min.", "Gaussian-process model of a hybrid's correction to the bands, 3 runs: 2 s each on 4 vCPUs (AMD EPYC), summing to 6 s.", "HSE06+SOC single point with band energies, 2 runs (18 atoms, 20 k-points, light settings): 4.0 min (bands at 12 k-points) and 5.3 min (bands at 18 k-points) on 16 vCPUs (AMD EPYC).", "BoltzTraP2, band interpolation and Boltzmann transport, 3 runs (18 atoms, 20 bands): from 41 s (386 irreducible k-points) to 51 s (220 irreducible k-points) on 4 vCPUs (Intel Xeon), summing to 2.2 min.", "BoltzTraP2, band interpolation and search for valleys (18 atoms, 20 bands, 118 irreducible k-points): 5 s on 4 vCPUs (Intel Xeon).", "Together these used 4.3 vCPU-hours."]}}